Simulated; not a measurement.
{"formula": "Pt3Ag", "space_group": "Pm-3m", "property": "core-level shift in X-ray photoemission", "of": {"line": "Pt 4f", "reference": "platinum, in space group 225"}, "method": {"name": "r²SCAN without spin–orbit coupling, with a core electron lifted to the Fermi level on one atom in a supercell of 32 atoms, and the valence electrons relaxed (ΔSCF). Our own script subtracts the reference crystal's result", "program": "VASP 6.6.1", "known_error": "In our tests on 43 lines of metals it missed the measured shifts by 0.3 eV on average, and Pd's and Pt's in intermetallics were about 0.6 too high."}, "notes": ["A positive shift is a higher binding energy than the reference's. The initial-state part is from the level's depth in the ground state, and the screening part is positive where the hole is screened less well than in the reference. Satellites, vibrations and surfaces are left out.", "The level's depth is from the crystal's own cell, and the screening part from two runs of the supercell with the same settings, with the hole and without. There the hole's atom is a species of its own, and the others may have softer PAW files.", "The reference was calculated at its measured structure.", "The remaining notes are on the crystal's structure and ground state.", "A real form can lie above another if it is made at high pressure or temperature. DFT can also misrank two forms, as r²SCAN puts rutile above anatase, and hcp Co above bcc."], "caution": "The crystal's structure or ground state is in some doubt; see the notes after the results.", "structure": {"cell": {"a": 3.968}, "sites": [["Pt", "3c", 0, 0.5, 0.5], ["Ag", "1a", 0, 0, 0]], "relaxed_in": "r²SCAN", "starting_structure": "a calculated one from the Materials Project"}, "values": {"binding_energy_from_the_fermi_level_eV": 70.92, "binding_energy_shift_eV": -0.15, "initial_state_part_eV": -0.36, "screening_part_eV": 0.21, "counted_from": "the Fermi level", "reference_counted_from": "the Fermi level"}, "ground_state": {"method": "r²SCAN", "program": "our DFT code", "energy_above_hull_meV_per_atom": 44, "magnetic_order": "none"}, "notes_on_the_results": {"notes": ["The remaining notes are on the crystal's structure and ground state.", "Another structure of this formula, one from Alexandria in space group R-3m, lies 16 meV per atom below the crystal."]}, "run_times": {"this_property": ["VASP, r²SCAN ground state with its core levels, 2 runs: 17 s (1 atom, 24×24×24 k-mesh) and 40 s (4 atoms, 3,456 k-points) on 16 vCPUs.", "VASP, r²SCAN ΔSCF core-level binding energy from a ground state and a core-hole run, 2 runs: 4.8 min (27 atoms, 4×4×4 k-mesh) and 7.3 min (32 atoms, 54 k-points) on 16 vCPUs (AMD EPYC).", "Together these used 3.5 vCPU-hours.", "Its runs, timed or not, include those on its reference."]}}